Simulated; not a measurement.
{"formula": "Mg3(BO3)2", "space_group": "Pnnm", "property": "spin–orbit splittings at the band edges", "method": {"name": "r²SCAN with spin–orbit coupling", "program": "dft", "known_error": "In our tests on 11 semiconductors with no atom heavier than tellurium, r²SCAN's split-off energies were typically 5% under the measured ones (in Carrier and Wei, arXiv:cond-mat/0403409), while its gaps are usually too narrow, and its spin splittings have had only one test against measurement (Sakano et al., arXiv:1205.3005)."}, "notes": ["The bands, and so the gap, were made self-consistent with spin–orbit coupling, with no atom moved.", "The crystal has an inversion, which with time reversal keeps every level twofold, so no band's spins are split.", "Coordinates of k are in the reciprocal axes of the conventional cell.", "The remaining notes are on the crystal's structure and ground state.", "The gap in r²SCAN is typically 20 to 30% too narrow, by our tests."], "structure": {"cell": {"a": 4.499, "b": 5.39, "c": 8.41}, "sites": [["Mg", "2a", 0, 0, 0], ["Mg", "4f", 0, 0.5, 0.1867], ["B", "4g", 0.4539, 0.2555, 0], ["O", "4g", 0.2508, 0.6793, 0], ["O", "8h", 0.2019, 0.7044, 0.3609]], "relaxed_in": "r²SCAN", "starting_structure": "a measured one from the Crystallography Open Database"}, "values": {"r²SCAN_gap_without_the_coupling_eV": 6.19, "r²SCAN_gap_with_the_coupling_eV": 6.19, "valence_top_at": "near k = (0.44, 0, 0)", "conduction_bottom_at": "Γ", "valence_spin_splitting_meV": 0, "valence_spin_splitting_coefficient_α_eV_Å": 0, "conduction_spin_splitting_meV": 0, "conduction_spin_splitting_coefficient_α_eV_Å": 0}, "ground_state": {"method": "r²SCAN", "program": "dft", "energy_above_hull_meV_per_atom": 0, "magnetic_order": "none"}, "notes_on_the_results": {"notes": ["Without the coupling, neither edge is a threefold level that lies clear of the other bands, so no split-off energy is given."]}, "run_times": {"this_property": ["r²SCAN+SOC single point with band energies (22 atoms, 48 k-points, with a search for the band edges): 2.3 min on 16 vCPUs (AMD EPYC)."]}}